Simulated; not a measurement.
{"material": "amorphous Sb₄₉Te₅₁", "family": "selector and phase-change alloys", "design": {"base": "Te", "second": "Sb", "second_percent": 49, "third": null, "third_percent": 0, "fourth": null, "fourth_percent": 0}, "nominal_atomic_percent": {"Sb": 49.0, "Te": 51.0}, "method": "One cell of this glass, which learned potentials quenched from the melt and DFT then relaxed. One cell's values scatter about the glass's. The melts were cooled under a load, which was chosen to bring six trial glasses near their measured densities. So fast a quench leaves more disorder than a real glass has, and the composition may really crystallise or unmix. VASP then calculated the cells in r²SCAN+rVV10 at one k-point, without spin. A cell counts as relaxed if no force is over 0.15 eV/Å. A learned potential proposes how the ions follow a strain or a field, and directions in which it slides are pinned. That can leave one cell's modulus a fifth too high. The moduli are Voigt's averages, an upper bound. Neighbours are counted within 0.4 Å of the sum of their covalent radii but not across four-membered rings, and their means are over the atoms. The mean bond length averages each kind of bond's median. The formation energy is from the elements' crystals and molecules, whose runs had their own cutoff and k-meshes, with no correction. The electrons' responses are plain r²SCAN's. The spectrum is of independent electrons on a finer mesh, with the empty bands raised by HSE06's shift. Tauc's line is fitted where α is 100,000 to 400,000 per cm. The index is at 1550 nm, from that spectrum alone. The index leaves out the defects' absorption, below the Tauc gap or under 0.25 eV in r²SCAN. A nearly gapless cell's index can be a fifth from the others'.", "check_against_measurements": {"summary": "Against measurements on chalcogenide films and glasses, this method's mean error, and its root-mean-square error in a change, were: density 3% low and 4% (32 cases, and 1 with no value); Young's modulus 14% low and 20% (32 cases); index 7% high and 11% (18 cases); dielectric constant κ 4% high and 24% (8 cases, and 2 with no value); Tauc gap 22% low and 29% (27 cases). Over amorphous materials of all sorts, they were 1% high and 2% for 50 bond lengths, and 1% high and 13% for 53 coordination numbers. Between like materials the Tauc gap did no better than predicting no change. There were too few cases to judge dielectric constant κ. No formation energy or thermal conductivity was compared.", "properties": {"density": {"bar": "met", "least_change_taken_as_resolved": "10%"}, "Young's modulus": {"bar": "missed, with an error in a change of 20%, against a bar of 13% and 44% for predicting no change", "least_change_taken_as_resolved": "22%"}, "refractive index": {"bar": "missed, with an error in a change of 11%, against a bar of 3.5% and 22% for predicting no change", "least_change_taken_as_resolved": "13%"}, "mean bond length": {"bar": "missed, with an error in a change of 2.7% among films, against a bar of 2% and 22% for predicting no change", "least_change_taken_as_resolved": "4%"}, "mean coordination number": {"bar": "missed, with an error in a change of 13% (15% among films), against a bar of 10% and 69% for predicting no change", "least_change_taken_as_resolved": "17%"}}, "failed": {"Tauc gap, between like materials": "an error in a change of 29%, against a bar of 9% and 24% for predicting no change"}}, "atoms_in_the_cell": {"Sb": 50, "Te": 52}, "density_g_per_cm3": 5.918, "youngs_modulus_gpa": 22.151, "mean_coordination": 2.608, "mean_bond_length_angstrom": 2.887, "formation_energy_ev_per_atom": 0.024, "bulk_modulus_gpa": 18.937, "shear_modulus_gpa": 8.487, "failures": [], "structure_from_the_learned_potential": {"cubic_cell_side_angstrom": 14.968, "positions_angstrom": {"Sb": [[7.573, 1.187, 14.959], [1.085, 8.103, 12.845], [6.322, 13.416, 7.72], [2.088, 3.562, 13.399], [7.502, 1.989, 12.13], [4.44, 1.195, 5.09], [13.676, 11.103, 0.522], [10.012, 9.319, 13.829], [13.622, 10.024, 6.743], [8.909, 8.465, 8.986], [11.502, 14.186, 10.048], [5.361, 8.778, 4.778], [8.03, 6.135, 7.413], [4.741, 3.272, 8.298], [1.109, 7.858, 2.657], [12.046, 12.433, 6.162], [7.796, 11.751, 2.412], [4.492, 10.522, 9.958], [1.774, 3.37, 2.588], [12.215, 5.376, 3.554], [4.878, 9.581, 0.273], [9.766, 5.593, 0.122], [13.3, 1.114, 2.671], [8.49, 5.651, 12.039], [7.039, 6.154, 1.667], [10.718, 3.583, 9.624], [4.278, 4.575, 11.787], [13.552, 0.611, 12.661], [13.039, 10.091, 9.569], [1.555, 13.372, 6.244], [10.257, 3.648, 2.292], [1.721, 7.646, 7.746], [0.101, 12.088, 10.154], [9.884, 13.586, 12.424], [12.603, 6.394, 7.87], [8.699, 13.515, 5.95], [8.367, 4.193, 4.44], [4.65, 13.975, 1.298], [12.682, 1.783, 6.991], [1.034, 3.937, 6.609], [7.099, 8.033, 11.19], [11.222, 7.494, 1.802], [5.391, 13.639, 12.237], [9.026, 10.946, 11.567], [13.528, 6.975, 0.168], [10.241, 14.133, 2.534], [4.565, 7.43, 10.015], [2.512, 0.34, 13.238], [6.208, 10.842, 12.361], [1.163, 12.248, 3.57]], "Te": [[7.396, 13.366, 14.65], [14.776, 6.584, 5.84], [13.155, 12.758, 12.601], [10.828, 11.341, 0.693], [1.72, 9.608, 0.53], [0.083, 1.557, 4.844], [2.703, 1.449, 7.374], [2.107, 5.063, 9.034], [0.121, 5.033, 12.186], [8.326, 7.053, 4.078], [6.351, 4.539, 13.718], [7.465, 14.617, 3.474], [3.748, 13.414, 9.875], [5.261, 6.726, 7.012], [0.764, 0.723, 10.909], [10.97, 1.218, 4.387], [3.064, 4.68, 4.742], [3.926, 7.522, 12.912], [1.729, 11.04, 7.832], [8.797, 10.852, 4.987], [4.478, 1.856, 10.734], [0.243, 0.574, 0.014], [3.118, 12.63, 14.302], [13.864, 14.004, 7.64], [6.705, 1.73, 6.788], [7.738, 9.141, 0.774], [4.655, 1.648, 0.221], [2.73, 5.231, 0.607], [4.515, 7.383, 2.37], [11.27, 8.375, 6.337], [10.361, 12.059, 8.525], [12.172, 5.007, 13.662], [13.096, 9.205, 13.306], [10.989, 4.394, 6.594], [14.093, 4.164, 1.756], [13.647, 3.059, 9.379], [2.5, 9.261, 4.862], [7.724, 14.437, 10.673], [4.59, 13.313, 5.474], [1.887, 10.717, 11.897], [10.784, 0.695, 0.281], [10.082, 1.068, 8.336], [10.851, 6.942, 10.435], [10.299, 2.473, 12.34], [13.408, 13.146, 3.136], [7.632, 4.269, 9.57], [4.991, 11.187, 2.728], [6.197, 3.603, 2.743], [14.77, 7.829, 9.946], [2.298, 14.753, 2.813], [6.328, 10.542, 7.762], [13.698, 9.446, 3.004]]}}, "structure_relaxed_by_dft": {"cubic_cell_side_angstrom": 15.283, "positions_angstrom": {"Sb": [[7.599, 1.625, 14.952], [1.201, 8.442, 13.46], [6.474, 13.805, 7.882], [2.163, 3.584, 13.716], [7.673, 2.193, 12.062], [4.658, 1.03, 5.184], [13.938, 11.112, 0.539], [10.446, 9.627, 14.056], [14.128, 10.226, 7.069], [8.954, 8.93, 9.24], [11.791, 14.632, 10.153], [5.085, 9.082, 5.001], [8.211, 6.645, 7.531], [4.894, 3.29, 8.451], [1.181, 8.113, 2.806], [12.451, 12.515, 6.359], [7.879, 11.924, 2.663], [5.009, 10.841, 10.451], [1.525, 3.604, 2.555], [11.471, 6.367, 3.794], [5.204, 9.576, 0.75], [9.919, 4.896, 0.365], [13.415, 0.881, 2.571], [8.848, 5.833, 12.005], [7.465, 6.05, 1.412], [11.075, 3.51, 9.538], [4.265, 4.693, 12.05], [13.844, 0.564, 12.972], [13.333, 10.197, 9.85], [1.51, 13.86, 6.271], [10.669, 3.725, 2.904], [1.455, 7.682, 8.024], [15.185, 12.341, 10.623], [10.119, 14.029, 12.487], [12.748, 6.483, 7.905], [8.834, 13.775, 6.046], [8.353, 4.171, 4.67], [4.812, 14.405, 1.304], [12.915, 1.676, 6.761], [1.091, 3.861, 6.736], [7.181, 8.258, 11.456], [11.337, 7.307, 1.052], [5.64, 13.918, 12.624], [9.437, 11.327, 11.789], [14.027, 6.492, 0.492], [10.017, 14.404, 2.0], [4.598, 7.869, 10.332], [2.523, 0.261, 13.43], [6.712, 11.166, 12.846], [1.362, 12.764, 3.49]], "Te": [[7.78, 14.045, 15.131], [14.996, 6.529, 6.045], [13.326, 13.038, 12.908], [11.108, 11.564, 0.754], [1.801, 9.857, 0.641], [15.207, 1.729, 4.926], [2.899, 1.478, 7.486], [2.288, 5.174, 9.148], [0.178, 4.868, 12.158], [8.573, 6.993, 4.01], [6.442, 4.686, 13.845], [7.533, 14.926, 3.767], [3.846, 13.491, 10.414], [5.399, 6.861, 7.005], [0.762, 0.528, 11.185], [11.28, 0.389, 4.394], [2.999, 4.713, 4.736], [3.963, 7.701, 13.155], [1.606, 11.616, 7.978], [8.709, 11.031, 5.218], [4.566, 1.973, 10.94], [0.295, 0.537, 15.222], [3.298, 12.935, 14.65], [14.16, 14.337, 7.636], [6.846, 1.618, 7.02], [8.031, 9.397, 1.178], [4.791, 1.745, 0.113], [2.526, 5.424, 0.564], [4.605, 7.493, 2.651], [11.539, 8.682, 6.647], [10.839, 12.344, 8.779], [13.231, 4.655, 13.782], [13.245, 9.336, 13.523], [11.303, 4.463, 6.462], [14.12, 4.601, 2.642], [13.927, 2.828, 9.24], [2.258, 9.571, 5.079], [7.839, 14.806, 10.879], [4.611, 13.507, 5.727], [1.837, 10.92, 12.141], [11.37, 0.889, 0.312], [10.213, 1.05, 8.418], [10.91, 7.364, 10.668], [10.521, 2.706, 12.326], [13.878, 13.324, 3.072], [7.884, 4.631, 9.588], [5.004, 11.532, 2.821], [6.4, 3.758, 2.712], [14.967, 7.875, 10.232], [2.469, 0.014, 2.83], [6.416, 10.852, 8.027], [13.884, 9.46, 2.955]]}}, "run_times": ["melt and quench on a learned NEP in LAMMPS, and an anneal on PET-MAD-S 1.6, 6 runs (98 to 102 atoms): 730 to 1,007 s each on 4 vCPUs (Intel Xeon).", "r²SCAN+rVV10 relaxation in VASP, 6 runs (98 to 102 atoms): 833 to 2,689 s each on 16 vCPUs (AMD EPYC).", "r²SCAN response to a field in VASP, 2 runs (98 to 102 atoms): 4,361 to 5,492 s each on 16 vCPUs (AMD EPYC, Intel Xeon).", "r²SCAN+rVV10 force constants in VASP, 2 runs (98 to 102 atoms): 529 to 730 s each on 16 vCPUs (Intel Xeon).", "r²SCAN+rVV10 elastic constants in VASP, 6 runs (98 to 102 atoms): 1,112 to 2,237 s each on 16 vCPUs (AMD EPYC, Intel Xeon).", "HSE06 levels in VASP, 4 runs (98 to 102 atoms): 227 to 250 s each on 16 vCPUs (AMD EPYC, Intel Xeon).", "r²SCAN optical spectrum in VASP, 4 runs (98 to 102 atoms): 512 to 1,030 s each on 16 vCPUs (AMD EPYC, Intel Xeon).", "r²SCAN response to a field in VASP, with no result, 2 runs: 115 to 117 s each on 16 vCPUs (AMD EPYC)."]}